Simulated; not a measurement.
{"step": "Al(N(CH3)2)3* → Al(N(CH3)2)2* + N(CH3)2*", "covered_by": "(Cp)*, 4 in the cell, or 2.5 a nm²", "abbreviations": {"Cp": "cyclopentadienyl, C5H5"}, "face": "RuAl(100)", "about": "Part of a network of reactions for the thermal atomic layer deposition of RuAl on itself. The slab was cut from the crystal at rev-vdW-DF2's lattice (a = 2.993 Å), and is 8.8 Å thick, with its lowest 57% of atoms held and Al outermost. In rev-vdW-DF2 it had the lowest surface energy of 8 endings of 5 low-index faces that aren't polar, each in its smallest cell, at chemical potentials midway between those of the film's equilibria with its two neighbouring solids. In rev-vdW-DF2's tests of this slab with Cl, CO and an adatom, a finer k-mesh than the energies' moved an energy of adsorption by up to 0.02 eV (0.9%), a wider cell (where the site was the same) by 0.02 eV (0.9%), and more held layers by 0.02 eV (1.2%), where the percentages are of those energies' mean size.", "method": "Plane-wave PAW DFT in our DFT code. rev-vdW-DF2 made the structures and vibrations, from starts that learned potentials proposed, and r²SCAN+rVV10, optB88-vdW and RPBE are single points on those structures. optB88-vdW is close kin to rev-vdW-DF2, so their agreement shows little. RPBE has no dispersion, so it binds large fragments too weakly, to the slab and to each other. A star marks what is adsorbed. Energies are electronic, with no zero-point energy unless they say so. PET-MAD ran with D3 dispersion. The slab is Al72Ru54, with its lowest 72 atoms held, in a cell of 1.61 nm² by 30 Å, with a dipole correction. Its k-mesh is 2×2 shifted for structures and 3×3 for energies, which are extrapolated from a Gaussian smearing of 0.2 eV. Each energy had a search for lower electronic states. rev-vdW-DF2's also tested for a magnet, and the other methods have spin only where it found one. In a bond or a structure the slab's atoms are marked (s) and the layer's (l), and z is from the slab's highest atom under the layer alone. Atoms count as bonded within 1.22 times the sum of their covalent radii plus 0.1 Å, and hollows of different stacking aren't told apart. Wavenumbers are with the slab held still, so by the reduced mass the stretch of a bond to one of its atoms is too low, by up to about half where that atom is much the lighter. The layer is held still too, so the stretch of a heavy atom's bond to one of its light atoms can be several times too low. The layer's copies are spectators, and whatever the equation names is added to them. Every structure has that same count, which stay whole on the slab but are arranged anew, and its energy is taken against the layer alone, as its own search arranged it, which needn't be the lowest way. What is added can squeeze the spectators into the rest of a small cell, which can cost more than on a wide face at this coverage. Only a metal atom that is added, bare or in a complex, may bond to spectators, and not if one of its ligands is their like. Any other bond to one counts as another species, and so as another step. Whether such a layer would form, or last at a process's temperature, isn't tested here. Each reactant and product is at its lowest found, in a cell of its own with the whole layer. But Al(N(CH3)2)3* was sought by landing the free molecule, so a lower form may lie behind a barrier. A path may pass through such a form, and the values still count from the given one.", "the_layer_alone_in_rev-vdW-DF2": {"copies_by_their_bonds": {"C to 1 Al": 3, "C to 1 Al (×2)": 1}}, "search": "The learned potential PET-MAD began 18 scans and 40 guesses with the bonds half made, tried tops in 64 further arrangements of the spectators, and refined the lowest. DFT tried 2 of its lowest paths, and a lower one may exist. Moves between sites, of the spectators too, are taken to be faster than the step.", "known_errors": ["Against 15 barriers of small molecules on Ru, Rh, Ir and NiAl, derived from measurements (three are those of functionals that match molecular beams, one of them RPBE), the mean absolute error was 0.41 eV (46% of the mean size) in rev-vdW-DF2, 0.50 (55%) in r²SCAN+rVV10, 0.35 (39%) in optB88-vdW and 0.16 (18%) in RPBE. On average rev-vdW-DF2 put the 7 from the gas 0.56 eV (77%) too low, the 5 splittings on the surface 0.29 eV (31%) too low and the 3 recombinations 0.28 eV (22%) too high. In rev-vdW-DF2, 29 differences between them of over 0.2 eV (0.87 on average) were 58% off, and 86% had the right sign. So rev-vdW-DF2 missed our pass mark (0.2 eV and 25%, with differences under 50% off and 85% right in sign). RPBE met it. Trends between faces are barely tested. No measured case had a halogen, a precursor or a large ligand, or was on Mo or a silicide.", "In all 26 whole reactions that were checked against tabulated enthalpies (of metal halides, carbonyls and RuO₄), all four methods put the way from the gaseous precursor to the film too far uphill, by a mean 1.6 to 1.9 eV a molecule (47% to 57% of the mean size). Their spread doesn't show this error, and how it's shared among the steps is unknown.", "That check is of clean faces. Among spectators only two values were checked, water's binding among O on Ru and CO's barrier to burning among O on Rh (with 0.44 of a layer, against the measured 0.5), and the mean absolute error was 0.18 eV (20% of the mean size) in rev-vdW-DF2, 0.33 (37%) in r²SCAN+rVV10, 0.18 (21%) in optB88-vdW and 0.27 (30%) in RPBE. These are too few for a pass.", "A lower arrangement may exist. A fragment that is no step's reactant has seldom had such a start.", "Of 161 random states and tops on covered faces, a search twice as long from another seed found one lower by over 0.1 eV for 29 (18%), by 1.12 eV at most, and only a higher one for 25. It found one for 1 of the 2 that had none.", "In 14 random cases with no spin in the narrower cells, VASP's r²SCAN+rVV10 gave the saddles' heights over their two ends within 0.008 eV of this program's on average (1.0% of their mean size), and 0.04 eV at worst."], "outcome": "The top is a saddle that was converged on DFT's forces, with a negative curvature along its mode. DFT relaxations from its two sides gave the structures before and after it. Those could stop at 0.05 eV/Å, so either may be a shelf and no true minimum.", "top_above_the_reactants_eV": {"covered": {"r²SCAN+rVV10": 1.03, "optB88-vdW": 0.85, "RPBE": -0.06}, "clean": {"rev-vdW-DF2": 0.8, "r²SCAN+rVV10": 0.93, "optB88-vdW": 0.78, "RPBE": 0.64}}, "top_above_the_free_molecule_eV": {"covered": {"optB88-vdW": -0.29, "RPBE": 2.22, "signs": "differ, but only by RPBE's"}, "clean": {"rev-vdW-DF2": -2.16, "r²SCAN+rVV10": -2.19, "optB88-vdW": -2.27, "RPBE": -0.51}}, "rise_of_the_top_from_the_clean_face_eV": {"r²SCAN+rVV10": 2.2, "optB88-vdW": 1.98, "RPBE": 2.73, "signs": "agree"}, "rates": {"about": "By transition-state theory, at kT/h over the highest in free energy of the top and the two sides, with no tunnelling, diffusion or count of equivalent paths. Where two fragments meet, a constant is per site, and is to be multiplied by both coverages. The adsorbate's atoms vibrate harmonically on a rigid slab, with imaginary modes and those under 50 cm⁻¹ raised to that, which understates the entropy of what is loosely bound. They leave out the layer's own vibrations and the entropy of its arrangements. The products apart have no energy here, so no rise to them is counted.", "°C": [200, 300, 400], "forward": {"rev-vdW-DF2_zero_point_change_to_the_top_eV": -0.1, "rev-vdW-DF2_prefactor_over_the_top_at_300_°C_per_s": "2.8e+14", "log10_rate_constant_per_s": {"rev-vdW-DF2": [5.8, 7.4, 8.5], "r²SCAN+rVV10": [4.4, 6.3, 7.6], "optB88-vdW": [6.3, 7.8, 8.8], "RPBE": [13.0, 13.1, 13.1], "range": [8.6, 6.8, 5.5], "range_without_RPBE": [1.9, 1.5, 1.2]}}, "from_the_gas": {"about": "Of an ideal gas that is trapped at every collision, and then either leaves or takes this step, on 15 sites a nm². It assumes a free way to where the path begins, which may be a ready hole in the layer, so the real chance may be orders of magnitude lower.", "collisions_per_site_and_s_at_10_Pa": [6400.0, 5800.0, 5400.0], "log10_chance_per_collision_if_the_way_in_is_free": {"rev-vdW-DF2": [-6.7, -6.6, -6.5], "r²SCAN+rVV10": [-6.9, -6.8, -6.6], "optB88-vdW": [-3.7, -4.1, -4.4], "RPBE": [-33.6, -29.0, -25.8], "range": [29.9, 24.9, 21.4], "range_without_RPBE": [3.2, 2.7, 2.2]}}}, "in_rev-vdW-DF2": {"apart": {"Al(N(CH3)2)3*": "Al to 4 Al and 1 Ru; N to 1 Al (×2)"}, "along_the_path": {"before": {"eV_against_the_top_on_the_structures_mesh": -0.21, "parting_Al1–N6_Å": 2.17, "bonded": "N to 1 Al; Al to a spectator's C"}, "top": {"eV_against_the_top_on_the_structures_mesh": 0.0, "parting_Al1–N6_Å": 2.8, "bonded": "N to 1 Al; Al to a spectator's C"}, "after": {"eV_against_the_top_on_the_structures_mesh": -0.63, "parting_Al1–N6_Å": 4.41, "bonded": "N to 1 Al; Al to a spectator's C"}}, "at_the_top": {"bonds_to_the_slab_Å": {"N6–Al(s)": [1.98]}, "own_bonds_Å": {"C2–N6": 1.47, "N6–C7": 1.46, "Al1–N15": 1.81, "C11–N15": 1.45, "N15–C16": 1.45, "Al1–N24": 1.82, "C20–N24": 1.45, "N24–C25": 1.45}, "bader_charge_e": -0.13, "bader_charges_e": {"Al1": 2.33, "C2": 0.32, "N6": -1.34, "C7": 0.3, "C11": 0.35, "N15": -1.4, "C16": 0.36, "C20": 0.35, "N24": -1.39, "C25": 0.36}, "work_function_eV": {"the_layer_alone": 3.81, "with_it": 3.89}, "wavenumbers_cm-1": "64i 48 52 69 88 96 117 123 137 149 160 187 195 207 220 228 243 266 267 292 294 306 322 334 388 400 427 474 596 659 901 968 976 1025 1057 1061 1079 1080 1082 1104 1120 1123 1134 1147 1163 1181 1251 1254 1374 1392 1396 1398 1408 1415 1419 1421 1423 1425 1427 1429 1434 1437 1453 1456 1469 1473 2793 2818 2821 2833 2842 2855 2861 2865 2873 2873 2909 2912 2981 2982 2991 2993 2995 3016", "to_the_nearest_spectators_Å": ["Al1–C(l) 2.02", "H4–H(l) 1.95", "H14–H(l) 1.96"], "structure_Å": "Al1 0.00 0.00 3.81; C2 -3.07 -1.16 2.79; H3 -2.96 -1.01 3.88; H4 -3.61 -0.29 2.39; H5 -3.73 -2.04 2.64; N6 -1.78 -1.34 2.11; C7 -1.27 -2.64 2.54; H8 -1.23 -2.72 3.63; H9 -0.23 -2.80 2.18; H10 -1.89 -3.48 2.16; C11 -0.84 2.64 4.26; H12 -0.04 3.10 4.89; H13 -1.75 3.25 4.42; H14 -0.54 2.76 3.21; N15 -1.08 1.25 4.56; C16 -1.76 1.10 5.83; H17 -2.75 1.60 5.81; H18 -1.19 1.55 6.67; H19 -1.93 0.04 6.08; C20 1.96 -1.56 5.20; H21 2.60 -0.87 4.63; H22 2.18 -1.39 6.27; H23 2.29 -2.60 4.97; N24 0.55 -1.34 4.91; C25 -0.27 -2.14 5.80; H26 -0.08 -1.88 6.87; H27 -1.34 -1.99 5.61; H28 -0.07 -3.22 5.69; Al(s) -1.97 -1.33 0.14; C(l) 1.21 0.53 2.29; H(l) -3.07 1.53 2.88; H(l) 0.50 4.15 2.28"}}, "notes": ["The two faces' tops are bound in unlike ways, so their difference includes a change of path.", "Where a top lies below the reactants or the products, the barrier is only the rise to the higher of those.", "In RPBE the reactant lies above the free molecule at this structure, so barriers and rates from that state mean little there."], "doubts": ["The barrier to getting through the layer from the gas has no estimate here, and may be what limits this step."], "run_times": ["a search for a fragment's layers with the learned potential PET-MAD (226 atoms): 6,252 s on 16 vCPUs (AMD EPYC).", "anneals by molecular dynamics, and relaxations with a learned potential, and not DFT (166 atoms): 104 s on one shared H100.", "relaxations with a learned potential, and not DFT (166 atoms): 3 s on one shared H100.", "rev-vdW-DF2 relaxation of a slab in our DFT code, 4 runs (166 atoms): 595 to 931 s each on 16 vCPUs (AMD EPYC).", "rev-vdW-DF2 single point on a slab in our DFT code, with a search for lower electronic states, 4 runs (166 to 194 atoms): 104 to 507 s each on 16 vCPUs (AMD EPYC, Intel Xeon).", "a search for a fragment's poses with the learned potential PET-MAD (154 atoms): 1,726 s on 16 vCPUs (AMD EPYC).", "a search for a step's saddles with the learned potential PET-MAD, 2 runs (154 to 194 atoms): 1,851 to 5,937 s each on 16 vCPUs (AMD EPYC, Intel Xeon).", "a search for a fragment's poses among spectators with the learned potential PET-MAD (194 atoms): 2,593 s on 16 vCPUs (Intel Xeon).", "rev-vdW-DF2 search for a saddle and its ends in our DFT code, with the learned potential PET-MAD choosing the steps (194 atoms): 4,600 s on 16 vCPUs (AMD EPYC).", "r²SCAN+rVV10 single point on a slab in our DFT code, with a search for lower electronic states, 2 runs (166 to 194 atoms): 286 to 1,167 s each on 16 vCPUs (AMD EPYC, Intel Xeon).", "optB88-vdW single point on a slab in our DFT code, with a search for lower electronic states, 2 runs (166 to 194 atoms): 90 to 98 s each on 16 vCPUs (AMD EPYC).", "RPBE single point on a slab in our DFT code, with a search for lower electronic states, 2 runs (166 to 194 atoms): 85 to 124 s each on 16 vCPUs (AMD EPYC, Intel Xeon).", "rev-vdW-DF2 force constants of an adsorbate by finite differences in our DFT code, 5 runs (194 atoms): 1,056 to 2,231 s each on 16 vCPUs (AMD EPYC, Intel Xeon)."]}